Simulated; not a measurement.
{"formula": "Ba3In2O6", "space_group": "I4/mmm", "property": "effective masses", "method": {"name": "r²SCAN without spin–orbit coupling or phonons, as the bare bands' conductivity masses, averaged over each edge's carriers at 300 K", "program": "The DFT code and BoltzTraP2 26.3.1", "known_error": "In our tests against HSE06 with spin–orbit coupling, r²SCAN's mean masses were 8% off for the electrons of 12 semiconductors and 13% off for the holes of nine, which were mostly too light."}, "notes": ["A carrier's mass is the harmonic mean over directions.", "The distance to the next band is the least at one k-point, among the states within 0.1 eV of the edge.", "Values are capped at 50 mₑ. A heavier mass is only rough, and the interpolation's noise can make it far too light.", "Coordinates of k are in the reciprocal axes of the conventional cell.", "The remaining notes are on the crystal's structure and ground state.", "The gap of an oxide of Zn, Cd, In or tetravalent Sn in r²SCAN is often half the real one."], "structure": {"cell": {"a": 4.203, "c": 21.652}, "sites": [["Ba", "2a", 0, 0, 0], ["Ba", "4e", 0, 0, 0.1831], ["In", "4e", 0, 0, 0.3977], ["O", "4e", 0, 0, 0.3016], ["O", "8g", 0, 0.5, 0.084]], "relaxed_in": "r²SCAN", "starting_structure": "a measured one from the Crystallography Open Database"}, "values": {"electron_mass_mₑ": 0.39, "electron_masses_by_direction_mₑ": {"in the ab plane": 0.31, "along c": 0.84}, "electron_density_of_states_mass_mₑ": 0.41, "effective_density_of_conduction_states_at_300_K_per_cm3": 6.5e+18, "conduction_bottom_at": "Γ", "distance_to_the_next_conduction_band_eV": 1.56, "hole_mass_mₑ": 1.0, "hole_masses_by_direction_mₑ": {"in the ab plane": 0.67, "along c": "over 50"}, "hole_density_of_states_mass_mₑ": 2.3, "effective_density_of_valence_states_at_300_K_per_cm3": 8.5e+19, "valence_top_at": "zone-boundary point k = (0.5, 0.5, 0)", "distance_to_the_next_valence_band_eV": 0.01}, "ground_state": {"method": "r²SCAN", "program": "dft", "energy_above_hull_meV_per_atom": 0, "magnetic_order": "none"}, "notes_on_the_results": {"notes": ["Holes, whose edge lies at the zone-boundary point k = (0.5, 0.5, 0): 0.67 mₑ in the ab plane and over 7400 along c, with a harmonic mean of 1.01. Their density-of-states mass, with all bands and valleys, is 2.25 mₑ. At the edge's own wavevector, the next band lies 0.03 eV lower. Among the states within 0.1 eV of the edge, that vertical distance falls to about 0.01 eV."]}, "run_times": {"this_property": ["r²SCAN single point with band energies, 3 runs (11 atoms, 64 k-points): from 6 s (bands at 1 k-point) to 13 s (bands at 49 k-points) on 4 vCPUs (Intel Xeon), summing to 30 s.", "r²SCAN single point with band energies, 4 runs (11 atoms, 64 k-points): from 7 s (bands at 125 k-points) to 14 s (bands at 237 k-points) on 16 vCPUs (Intel Xeon), summing to 45 s.", "BoltzTraP2, band interpolation and Boltzmann transport (11 atoms, 5 bands, 411 irreducible k-points): 11 s on 4 vCPUs (AMD EPYC).", "Together these used 15 vCPU-minutes."]}}